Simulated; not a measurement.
{"formula": "IrSiS", "space_group": "P2_1", "property": "large polarons", "method": {"name": "r²SCAN, by Fröhlich's model and Feynman's solution of it, from the band masses, the Born charges and the vibrations at Γ", "program": "dft", "known_error": "In our tests on six simple semiconductors and halides, the electrons' coupling lay within 20% of the value that follows from measurements in five (listed by Devreese, arXiv:cond-mat/0004497) and was half of it in CuCl (whose measured phonon we took from memory), and holes, edges of d or f bands and compounds of Pb, Bi or Po weren't tested."}, "notes": ["Spin–orbit coupling is left out. Where an edge is made of the levels of Ir, other than s levels, it can change that carrier's mass severalfold, and the other values change with the mass.", "Masses are in electron masses, at the polar phonons' energy from each band edge, and α is the Fröhlich coupling. The model leaves out short-range forces, which can trap a carrier whatever its α.", "Here k is in the reciprocal vectors of the cell that is given."], "caution": "Some of these results are doubtful; see the notes after them.", "structure": {"cell": {"a": 5.876, "b": 5.864, "c": 5.974, "beta": 112.9}, "sites": [["Ir", "2a", 0.2221, 0, 0.4557], ["Ir", "2a", 0.2284, 0.5012, 0.956], ["Si", "2a", 0.162, 0.8666, 0.0631], ["Si", "2a", 0.3447, 0.3718, 0.3783], ["S", "2a", 0.1656, 0.6138, 0.5585], ["S", "2a", 0.3459, 0.1054, 0.877]], "relaxed_in": "r²SCAN", "starting_structure": "a calculated one from the Alexandria database"}, "values": {"electron_frohlich_coupling": 0.426, "electron_polaron_binding_meV": 19, "electron_polaron_mass_m_e": 1.7, "hole_frohlich_coupling": null, "hole_polaron_binding_meV": null, "hole_polaron_mass_m_e": null, "mean_longitudinal_polar_phonon_meV": 44}, "ground_state": {"method": "r²SCAN", "program": "dft", "energy_above_hull_meV_per_atom": 41, "magnetic_order": "none"}, "notes_on_the_results": {"notes": ["ε∞ is 14.08 and ε₀ is 19.0, and 1/ε∞ − 1/ε₀, as a mean over directions, is 0.0184. The longitudinal polar modes that screen most lie between 37 and 64 meV.", "Electrons, at Γ: the conductivity mass is 1.6, and α uses ⟨√m⟩² = 1.8. Summed over the polar modes, α is 0.43, and with a mean phonon of 44 meV the length √(ħ/2mω) is 7.0 Å. The polaron is bound by 19.0 meV, and its mass is 1.7. With the band's anisotropy, the coupling is taken to add to the polaron's mass as α = 0.49 would in a round band. By direction and band, the masses run from about 0.88 to 2.9 or more, so one mass stands for them only roughly. Another valley at a point near k = (0.08, 0, −0.48), 0.09 eV further from the gap, is left out.", "Holes, at a point near k = (0.02, 0.47, −0.5): the conductivity mass is 0.73, and α uses ⟨√m⟩² = 0.99, over 2 bands. Summed over the polar modes, α is 0.33, and with a mean phonon of 44 meV the length √(ħ/2mω) is 9.3 Å. The polaron is bound by 14.6 meV, and its mass is 0.78. With the band's anisotropy, the coupling is taken to add to the polaron's mass as α = 0.41 would in a round band. By direction and band, the masses run from about 0.31 to 13 or more, so one mass stands for them only roughly. None of these numbers for the holes counts as a value, since in r²SCAN another valley at a point near k = (0.5, 0.39, 0), or a flat stretch of the band, lies within 0.05 eV of their edge, and the model leaves that out.", "With so narrow a calculated gap, ε∞ and a light band's mass can be far off, and the polarons' values with them.", "The remaining notes are on the crystal's structure and ground state.", "The crystal lies 41 meV per atom above another structure of this formula, one built by analogy with a form of IrSiTe, in space group P2_1/c.", "At its size, the gap in r²SCAN is typically 20 to 40% too narrow, by our tests, and can be under half the real one."]}, "run_times": {"this_property": ["r²SCAN DFPT Γ-point phonons, permittivity and Born charges with their ground state (12 atoms, 128 k-points, further k-points of its own for the field's response): 2.3 min on 16 vCPUs (Intel Xeon).", "r²SCAN single point with band energies, 2 runs (12 atoms, 48 k-points): 8 s (bands at 105 k-points) and 27 s (bands at 393 k-points) on 16 vCPUs.", "r²SCAN single point with band energies, 7 runs (12 atoms, 48 k-points): from 6 s (bands at 1 k-point) to 10 s (bands at 37 k-points) on 4 vCPUs (AMD EPYC), summing to 58 s.", "Together these used 51 vCPU-minutes."]}}